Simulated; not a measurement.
{"formula": "Sc2RuZn", "space_group": "Fm-3m", "property": "relaxed structure and formation energy", "method": {"name": "r²SCAN", "program": "dft", "known_error": "On alloys and other crystals with few anions or none in our tests, it missed measured formation enthalpies by 0.05 eV per atom and volumes by 1.5% on average. Its competing phases and elements may have used any of our builds. Put on one zero, their energies agreed within 0.13 meV per atom in nine of ten, but about one magnetic run in fifty ended in another state."}, "notes": ["A learned potential took the relaxation's first steps, and DFT finished it. No distortion of lower symmetry was looked for, except any that an order of spins or orbitals brings, so the crystal may be unstable against one.", "The hull is built from a list of measured and predicted phases of these elements, in the same method. Most of those were relaxed by a learned potential and then loosely by DFT, which in a few left the potential's cell as it was.", "In our tests the cohesive energies of 22 transition metals missed by 0.4 eV per atom on average, and a compound carries its elements' errors in proportion.", "The states at the Fermi level are averaged over about 0.1 eV.", "The formation energy is relative to hcp Sc (ferromagnetic in r²SCAN, unlike the real metal; the moments lower that metal by about 40 meV per Sc atom), hcp Ru and hcp Zn.", "The relaxed crystal is itself among the listed phases, one from the Materials Project."], "values": {"formation_energy_eV_per_atom": -0.517, "energy_above_hull_meV_per_atom": 45, "cohesive_energy_eV_per_atom": 4.47, "band_gap_eV": 0.0, "states_at_fermi_level_per_eV_per_atom": 0.5, "unenhanced_sommerfeld_coefficient_mJ_per_K2_per_mol_of_atoms": 1.18, "density_g_per_cm3": 6.19, "volume_Å3_per_atom": 17.2, "magnetic_order": "none", "dimensions_of_bonding": 3, "is_polar": false, "nearest_neighbours_Å": {"Sc–Ru": 2.82, "Sc–Zn": 2.82}, "neighbours": {"Sc": "4 Zn at 2.82 Å, 4 Ru at 2.82 Å and 6 Sc at 3.25 Å", "Ru": "8 Sc at 2.82 Å and 6 Zn at 3.25 Å", "Zn": "8 Sc at 2.82 Å and 6 Ru at 3.25 Å"}, "lowest_mixture_of_other_formulas": [{"formula": "Sc3RuZn2", "space_group": "Cmmm", "share_of_atoms": 0.5, "formation_energy_eV_per_atom": -0.511, "structure_is_from": "Alexandria"}, {"formula": "Sc3Ru2Zn", "space_group": "P4/mmm", "share_of_atoms": 0.5, "formation_energy_eV_per_atom": -0.575, "structure_is_by_analogy": true}], "energy_above_that_mixture_meV_per_atom": 26}, "structure": {"cell": {"a": 6.504}, "sites": [["Sc", "8c", 0.25, 0.25, 0.25], ["Ru", "4a", 0, 0, 0], ["Zn", "4b", 0.5, 0.5, 0.5]], "relaxed_in": "r²SCAN", "before_relaxation": {"source": "a calculated one from the Open Quantum Materials Database", "space_group": "Fm-3m", "cell": {"a": 6.532}, "sites": [["Sc", "8c", 0.25, 0.25, 0.25], ["Ru", "4a", 0, 0, 0], ["Zn", "4b", 0.5, 0.5, 0.5]]}}, "notes_on_the_results": {"notes": ["The crystal lies 45 meV per atom above another structure of this formula, one built by analogy with a form of Sc₂MgRu, in space group P4/mmm. That structure has a formation energy of −0.561 eV per atom and 17.5 Å³ per atom, and is listed with 4 atoms in its primitive cell. On its own mesh of k-points, that structure's gap is zero in r²SCAN.", "No lower state came from starting with parallel or opposed spins."]}, "run_times": {"relaxation_and_ground_state": ["The learned potential PET-MAD, first guess at the structure, which DFT may not use (4 atoms): 12 s on 4 vCPUs (AMD EPYC).", "r²SCAN single point, 7 runs: from 5 s (4 atoms, 5×5×5 k-mesh, spin-polarised) to 14 s (4 atoms, 8×8×8 k-mesh, spin-polarised, light settings) on 4 vCPUs (Intel Xeon), summing to 61 s.", "r²SCAN relaxation, 2 runs (4 atoms): 8 s (8×8×8 k-mesh, 5 steps) and 22 s (15×15×15 k-mesh, 4 steps) on 4 vCPUs (Intel Xeon).", "r²SCAN single point with band energies (4 atoms, 9×9×9 k-mesh, bands at 108 k-points): 9 s on 4 vCPUs (Intel Xeon).", "Together these used 7.5 vCPU-minutes."]}}